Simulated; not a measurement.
{"title": "Selective deposition: a molecule's loss from a full layer of SiMe₂(NMe₂)₂ [bis(dimethylamino)dimethylsilane] on bare Pt(111), by H₂O [water]", "notation": "A star marks what is bound to the surface. Where an atom or a bond is called the face's, it may be the layer's.", "scope": "Only a few sorts of loss were searched, and “the by-product” is whatever leaves the layer. The co-reactant has to react within the layer. Any that splits elsewhere on the metal and diffuses in is left out. No other isomer of what leaves was searched.", "series": [{"series": "Selective deposition: a molecule's loss from a layer of SiMe₂(NMe₂)₂ [bis(dimethylamino)dimethylsilane] on each surface, by H₂O [water]", "what_changes": "the surface"}, {"series": "Selective deposition: a molecule's loss from a layer of each inhibitor on bare Pt(111), by H₂O [water]", "what_changes": "the inhibitor"}, {"series": "Selective deposition: a molecule's loss from a layer of SiMe₂(NMe₂)₂ [bis(dimethylamino)dimethylsilane] on bare Pt(111), by each co-reactant", "what_changes": "the co-reactant"}], "method": {"slab": "The slab was cut from the bulk crystal, with 4 atomic layers. The lowest 2 are held at the bulk's places. Its pattern was then repeated in a wider cell. It carries a layer of SiC₆H₁₇N₂ from SiMe₂(NMe₂)₂, held by C–Pt and N–Pt bonds (SiMe₂(NMe₂)₂ → SiC₆H₁₇N₂* + ½ H₂), with 2 in the cell, or 1.2 per nm². Learned potentials proposed that packing, and it's full by our own criterion. For each sort of loss up to three molecules were tried, from the half that the potential finds better held (or the nearest pairs, for a disulfide), and the easiest is given. A weaker one may go sooner, and the last ones later. For this record DFT relaxed all but the 50 held atoms of the slab's 152 (Pt₁₀₀Si₂C₁₂H₃₄N₄), in a periodic cell of 13.88 by 13.88 Å at 120° (1.67 nm²) that is 27.5 Å high.", "dft": "Plane-wave PAW DFT, with a cutoff of 570 eV (around which the plane waves fade out), a 2×2 mesh of k-points shifted from Γ by 0.5 and 0.5 of a step, Gaussian smearing of 0.2 eV and a dipole correction. Each gas is one molecule in a box, at the same cutoff. Structures were converged on r²SCAN+rVV10's own forces, to 0.03 eV/Å unless a doubt says otherwise, by our optimiser, in which a learned potential only chooses the next point. Each energy is then a single point with a search for lower electronic states, magnetic ones included. The values in optB88-vdW, rev-vdW-DF2 and RPBE are such single points on r²SCAN+rVV10's structures, and not those methods' own minima or saddles. RPBE has no dispersion term, so can put a state that dispersion binds, as it does a large adsorbed molecule, far too high.", "search_for_poses": "The bound state is the lowest unreacted one that the searches for reactions met, so only places near the reacting sites were tried.", "search_for_reactions": "The sorts of reaction were chosen by rule, from the molecule's groups and the face's sites. Each was searched with the potential PET-MAD (PET-MAD-S 1.6, learned from r²SCAN without spin), with D3(BJ) added, from many docked starts at a few sites of each kind, by climbing from half-made bonds and by driving them. DFT followed the likeliest paths of the likeliest sorts, going by their tops and by how firmly their products are held. A product is its own path's, and a lower one may lie at another site. A saddle has a negative curvature in DFT, and was followed down on both sides. No barrier was searched for between the gas, the bound state and a path's own start. A lower path, or another reaction altogether, may exist.", "warnings": "The optimiser's points go through the program's interface for dynamics, which can warn of a trajectory's energy whenever the search jumps to an unrelated structure. A real change of electronic state at a given structure shows against its single point, and is then listed as a doubt.", "states": "All of these are r²SCAN+rVV10's, unless a key names another method. An atom's number is its place in the cell, and a bonded neighbour is any atom within about 1.3 times the sum of the covalent radii, which at a saddle can be a mere contact. Energies count from the surface before the step, with any arriving gas far away. An imaginary wavenumber is from DFT's curvature along a direction that the optimiser's model gave, so its size is a lower limit. Where a molecule has no bound empty level, its LUMO is a state of its box. A d band's centre is taken from 10 eV below the Fermi level to 5 eV above. The dipole is the whole cell's, and is positive where its positive end is on top. Lists of vibrations hold the other atoms still, and so can give a smaller imaginary one. Positions are those of the molecule and the atoms that hold it, with the vacuum along +z."}, "known_errors": ["This method's transition states missed our check against measurements: r²SCAN+rVV10 put 18 of 19, mostly of small molecules on silicon and metals, lower against the gas than experiments do, and was off by 0.38 eV on average (76% of their mean size, or 3.7 decades in a rate at 250 °C), and rev-vdW-DF2 by 0.30 eV (59%). A second check judged r²SCAN+rVV10's mean errors by pass marks that we fixed beforehand. Its measurements are mostly of small molecules, and its desorptions mostly of weakly bound ones, near 200 K. The 55 free-energy barriers to desorption from metals were 22% off, mostly too high, which passes, but is no better than guessing one value for all (rev-vdW-DF2 was 30% off, mostly too low, and misses). Without Au and Ag r²SCAN+rVV10's error is 32%, which would miss. The 31 on bare oxides and graphite were 18% off, which passes (rev-vdW-DF2 was 29% off, and misses). The 20 prefactors of desorption were 1.5 decades off, mostly too high, which only just passes, but is no better than guessing one value for all. The 16 free-energy barriers to a first reaction on metals were 26% off, mostly too low, which misses (rev-vdW-DF2 was 26% off, mostly too low, and misses). The 14 free-energy barriers to a layer's decomposition on metals were 51% off, mostly too high, which misses, and is no better than guessing one value for all (rev-vdW-DF2 was 50% off, and misses). The worst was four times too high, in a perfect layer that left its fragments no free site, and 3 more layers gave no value. The 10 chances that a precursor reacts at a collision were 4.2 decades off, too high in 8, which misses, and is no better than guessing one value for all (rev-vdW-DF2 was 4.0 decades off, too high in 8, and misses). About half of those references are our estimates from the dose that saturates a face, whereas the calculation is for its best site. The 12 chances that H₂ or CH₄ reacts at a collision with a metal were 1.6 decades off, too high in 12, which passes (rev-vdW-DF2 was 1.0 decades off, too high in 10, and passes). The 43 full layers' densities were 27% off, which misses. On metals the outcome was right for 42 of 43 molecules that react on heating, and 18 of 27 that leave whole, which misses. Another 5 of its slowest cases hadn't ended. No rate was checked for a precursor of Mo, Ru or Hf, on a native oxide, or for any precursor on a layer.", "Outside the rates, energies are electronic ones, extrapolated to no smearing, with no zero-point, thermal or entropy terms and no spin–orbit coupling. They hold for this slab and coverage, and the slab's size wasn't varied for this case.", "The layer is one small, perfect patch, and its neighbours' rearranging adds noise to every energy. A molecule beside a gap, a step or an earlier loss may go much sooner. One that has made further bonds to the face or to its neighbours, which this layer leaves out, may go much later.", "These are calculated steps on ideal slabs, and no forecast of whether or where a film grows, even where the methods agree. A rule that we built on such steps called 22 of 50 published cases of selective deposition rightly (44%), where always saying “no selectivity” gets 25."], "doubts": ["Some of these results are doubtful; see the notes after them."], "binding": {"value": {"quantity": "adsorption energy, which is negative where it binds. With its sign turned it's the barrier to desorption, if none lies in the way of adsorption", "eV": {"r²SCAN+rVV10": -0.56, "optB88-vdW": -0.51, "rev-vdW-DF2": -0.46, "RPBE": -0.13}, "agreement": "The slab's 3 methods with dispersion agree on the sign, and span 0.10 eV, or 18% of r²SCAN+rVV10's value. RPBE, without dispersion, has the same sign as r²SCAN+rVV10."}, "held_by": "no bond or hydrogen bond, going by distances", "shortest_distances_Å": {"its H to the face's Pt": 2.6}, "states": {"the surface alone": {"bonded_neighbours_Å": {"Pt86": "9 Pt at 2.72 to 2.79", "Pt100": "9 Pt at 2.75 to 2.81"}, "bader_charges_e": {"Pt86": -0.07, "Pt100": -0.08}, "work_function_eV": 3.37, "d_band_centres_from_the_fermi_level_eV": {"Pt86": -2.52, "Pt100": -2.48}, "dipole_e_Å": 2.27}, "the free molecule": {"bonded_neighbours_Å": {"O153": "H154 0.96, H155 0.96", "H154": "O153 0.96", "H155": "O153 0.96"}, "bader_charges_e": {"O153": -1.14, "H154": 0.57, "H155": 0.57}, "homo_lumo_gap_eV": {"r²SCAN+rVV10": 7.22}}, "the bound molecule": {"bonded_neighbours_Å": {"Pt86": "9 Pt at 2.72 to 2.80", "Pt100": "9 Pt at 2.75 to 2.81", "O153": "H155 0.97, H154 0.97", "H154": "O153 0.97", "H155": "O153 0.97"}, "bader_charges_e": {"Pt86": -0.11, "Pt100": -0.1, "O153": -1.18, "H154": 0.56, "H155": 0.57, "sum over the atoms from the gas": -0.05}, "work_function_eV": 3.57, "dipole_e_Å": 2.08}}, "vibrations": {"method": "r²SCAN+rVV10, harmonic, with imaginary wavenumbers written as negative", "moving_atoms": "H2O", "zero_point_energy_less_the_reactants_eV": 0.04, "wavenumbers_per_cm": [3774, 3581, 1626, 390, 222, 155, 111, 75, 36]}, "positions_Å": "Pt86 -1.40 8.79 12.78; Pt100 -4.16 8.79 12.80; O153 -2.91 9.41 15.94; H154 -2.41 9.36 15.10; H155 -3.73 8.94 15.70"}, "reactions": [{"sort": "the group's replacement by the co-reactant", "equation": "C₆H₁₇N₂Si* + H₂O → SiMe₂(NMe₂)₂ + OH*", "reacting_bonds": {"where_the_path's_search_began": "at a Pt atom bonded to nine Pt, for the first molecule that was tried", "bonds_to_form": ["H154–C102"], "bonds_to_break": ["O153–H154"], "pairs_that_the_search_drew_together": ["O153–Pt86"], "bonds_free_to_break_or_stay": ["C102–Pt87", "N110–Pt88", "N119–Pt92"]}, "outcome": "One saddle was found on the path.", "values": [{"quantity": "barrier, from the bound molecule to the highest saddle", "eV": {"r²SCAN+rVV10": 1.75, "optB88-vdW": 1.82, "rev-vdW-DF2": 1.75, "RPBE": 2.02}, "agreement": "The slab's 3 methods with dispersion span 0.07 eV, or 4% of r²SCAN+rVV10's value."}, {"quantity": "energy of the highest saddle, from the reactants apart", "eV": {"r²SCAN+rVV10": 1.2, "optB88-vdW": 1.31, "rev-vdW-DF2": 1.29, "RPBE": 1.89}, "agreement": "The slab's 3 methods with dispersion agree on the sign, and span 0.11 eV, or 9% of r²SCAN+rVV10's value. RPBE, without dispersion, has the same sign as r²SCAN+rVV10."}, {"quantity": "reaction energy with all the products on the surface, from the reactants apart", "eV": {"r²SCAN+rVV10": 0.4, "optB88-vdW": 0.35, "rev-vdW-DF2": 0.47, "RPBE": 0.81}, "agreement": "The slab's 3 methods with dispersion agree on the sign, and span 0.12 eV, or 30% of r²SCAN+rVV10's value. RPBE, without dispersion, has the same sign as r²SCAN+rVV10."}, {"quantity": "reaction energy with the by-product in the gas, from the reactants apart", "eV": {"r²SCAN+rVV10": 2.09, "optB88-vdW": 1.73, "rev-vdW-DF2": 1.69, "RPBE": -0.73}, "agreement": "The slab's 3 methods with dispersion agree on the sign, and span 0.40 eV, or 19% of r²SCAN+rVV10's value. RPBE, without dispersion, has the opposite sign to r²SCAN+rVV10."}, {"quantity": "desorption energy of the by-product, which includes the surface's relaxation afterwards, with no barrier searched for", "eV": {"r²SCAN+rVV10": 1.69, "optB88-vdW": 1.38, "rev-vdW-DF2": 1.23, "RPBE": -1.54}, "agreement": "The slab's 3 methods with dispersion agree on the sign, and span 0.46 eV, or 27% of r²SCAN+rVV10's value. RPBE, without dispersion, has the opposite sign to r²SCAN+rVV10."}], "states": [{"state": "the path's start", "is": "a minimum", "energy_eV": -0.56, "lengths_Å": {"H154–C102": 3.02, "O153–H154": 0.97, "O153–Pt86": 3.55, "C102–Pt87": 2.06, "N110–Pt88": 2.22, "N119–Pt92": 2.21}, "bonded_neighbours_Å": {"Pt86": "9 Pt at 2.72 to 2.80", "Pt87": "C102 2.06, 9 Pt at 2.77 to 2.90", "Pt88": "N110 2.22, 9 Pt at 2.77 to 2.90", "Pt92": "N119 2.21, 9 Pt at 2.77 to 2.87", "C102": "H104 1.09, H103 1.10, Si101 1.83, Pt87 2.06", "N110": "C109 1.48, C111 1.48, Si101 1.81, Pt88 2.22", "N119": "C120 1.48, C118 1.49, Si101 1.81, Pt92 2.21", "O153": "H155 0.97, H154 0.97", "H154": "O153 0.97"}, "bader_charges_e": {"Pt86": -0.11, "Pt87": 0.07, "Pt88": 0.09, "Pt92": 0.09, "C102": -0.91, "N110": -1.35, "N119": -1.35, "O153": -1.18, "H154": 0.56, "sum over the atoms from the gas": -0.05}, "work_function_eV": 3.57, "dipole_e_Å": 2.08}, {"state": "the saddle", "is": "a saddle", "energy_eV": 1.2, "lengths_Å": {"H154–C102": 1.31, "O153–H154": 1.48, "O153–Pt86": 2.06, "C102–Pt87": 2.31, "N110–Pt88": 2.22, "N119–Pt92": 2.21}, "angles_deg": {"O153–H154–C102": 145, "Pt87–C102–H154": 60}, "imaginary_wavenumber_per_cm": 1120, "bonded_neighbours_Å": {"Pt86": "O153 2.06, 9 Pt at 2.73 to 2.86", "Pt87": "C102 2.31, 9 Pt at 2.80 to 2.94", "Pt88": "N110 2.22, 9 Pt at 2.76 to 2.89", "Pt92": "N119 2.21, 9 Pt at 2.75 to 2.88", "C102": "H104 1.09, H103 1.10, H154 1.31, Si101 1.84, Pt87 2.31", "N110": "C109 1.48, C111 1.48, Si101 1.80, Pt88 2.22", "N119": "C120 1.48, C118 1.49, Si101 1.80, Pt92 2.21", "O153": "H155 0.97, Pt86 2.06", "H154": "C102 1.31"}, "bader_charges_e": {"Pt86": 0.22, "Pt87": 0.02, "Pt88": 0.08, "Pt92": 0.09, "C102": -1.03, "N110": -1.37, "N119": -1.36, "O153": -1.05, "H154": 0.36}, "work_function_eV": 3.31, "dipole_e_Å": 2.33}, {"state": "the path's end", "is": "a minimum", "energy_eV": 0.4, "lengths_Å": {"H154–C102": 1.1, "O153–H154": 2.89, "O153–Pt86": 2.01, "C102–Pt87": 3.27, "N110–Pt88": 2.29, "N119–Pt92": 2.25}, "bonded_neighbours_Å": {"Pt86": "O153 2.01, 9 Pt at 2.76 to 2.87", "Pt87": "9 Pt at 2.72 to 2.83", "Pt88": "N110 2.29, 9 Pt at 2.77 to 2.90", "Pt92": "N119 2.25, 9 Pt at 2.78 to 2.90", "C102": "H103 1.09, H104 1.09, H154 1.10, Si101 1.84", "N110": "C109 1.48, C111 1.48, Si101 1.80, Pt88 2.29", "N119": "C120 1.49, C118 1.49, Si101 1.81, Pt92 2.25", "O153": "H155 0.97, Pt86 2.01", "H154": "C102 1.10"}, "bader_charges_e": {"Pt86": 0.28, "Pt87": -0.08, "Pt88": 0.08, "Pt92": 0.09, "C102": -0.83, "N110": -1.37, "N119": -1.35, "O153": -1.01, "H154": 0.07}, "work_function_eV": 3.4, "dipole_e_Å": 2.23}, {"state": "the surface after the step", "is": "a minimum", "lengths_Å": {"O153–Pt86": 1.99}, "bonded_neighbours_Å": {"Pt86": "O153 1.99, 9 Pt at 2.76 to 2.85", "Pt87": "9 Pt at 2.75 to 2.80", "Pt88": "9 Pt at 2.75 to 2.80", "Pt92": "9 Pt at 2.76 to 2.80", "O153": "H155 0.97, Pt86 1.99"}, "bader_charges_e": {"Pt86": 0.29, "Pt87": -0.05, "Pt88": -0.07, "Pt92": -0.06, "O153": -0.97}, "work_function_eV": 4.3, "dipole_e_Å": 1.4}, {"state": "the leaving gas", "is": "a molecule of SiC₆H₁₈N₂", "lengths_Å": {"H154–C102": 1.09}, "bonded_neighbours_Å": {"C102": "H154 1.09, H103 1.09, H104 1.09, Si101 1.87", "N110": "C109 1.45, C111 1.45, Si101 1.72", "N119": "C118 1.45, C120 1.45, Si101 1.72", "H154": "C102 1.09"}, "bader_charges_e": {"C102": -0.73, "N110": -1.53, "N119": -1.53, "H154": -0.01}, "homo_lumo_gap_eV": {"r²SCAN+rVV10": 4.72}}], "vibrations_at_its_top": {"method": "r²SCAN+rVV10, harmonic, with imaginary wavenumbers written as negative", "moving_atoms": "C6H19N2OSi", "zero_point_energy_less_the_reactants_eV": -0.08, "wavenumbers_per_cm": [3709, 3128, 3127, 3118, 3109, 3099, 3071, 3064, 3046, 3034, 3033, 3031, 3025, 2972, 2964, 2957, 2955, 2939, 1491, 1472, 1471, 1467, 1462, 1460, 1459, 1443, 1440, 1437, 1430, 1429, 1422, 1409, 1403, 1382, 1274, 1263, 1237, 1234, 1171, 1167, 1128, 1116, 1105, 1099, 1012, 1006, 933, 915, 901, 864, 832, 813, 769, 715, 686, 675, 609, 589, 478, 477, 448, 438, 420, 404, 357, 328, 324, 307, 295, 287, 285, 280, 264, 262, 246, 233, 196, 181, 168, 157, 138, 120, 102, 89, 84, 68, -1121]}, "positions_Å": {"the saddle": "Pt86 -1.41 8.74 12.80; Pt87 0.04 11.21 13.01; Pt88 1.46 13.66 12.95; Pt92 2.87 11.17 12.96; Si101 1.59 12.09 15.71; C102 -0.01 11.26 15.32; H103 0.03 10.46 16.08; H104 -0.83 11.91 15.64; C105 1.71 12.17 17.58; H106 2.58 12.72 17.96; H107 1.76 11.16 18.00; H108 0.82 12.64 18.00; C109 0.47 14.52 15.69; N110 1.65 13.80 15.16; C111 2.83 14.57 15.61; H112 0.47 15.54 15.29; H113 -0.44 14.03 15.34; H114 0.49 14.56 16.79; H115 2.89 14.55 16.71; H116 2.73 15.60 15.27; H117 3.74 14.17 15.17; C118 2.73 9.67 15.63; N119 2.96 11.06 15.17; C120 4.29 11.46 15.71; H121 1.79 9.28 15.24; H122 2.73 9.63 16.73; H123 3.53 9.04 15.24; H124 4.27 11.45 16.80; H125 4.58 12.44 15.33; H126 5.03 10.74 15.35; O153 -1.33 9.00 14.84; H154 -0.62 10.29 14.68; H155 -2.26 9.14 15.06", "the surface after the step": "Pt86 -1.39 8.80 12.89; Pt87 0.03 11.22 12.76; Pt88 1.41 13.62 12.78; Pt92 2.78 11.21 12.79; O153 -1.40 8.80 14.88; H155 -2.22 8.34 15.11"}}], "rates": {"about": "Rates are by transition-state theory, from each named method's energies on r²SCAN+rVV10's structures, with a value for each temperature. The spread is the range of the methods' logarithms. rev-vdW-DF2 and optB88-vdW are close kin, so their agreement shows little. Gases are ideal, with their translation, rigid rotation, symmetry number and spin. Calculated vibrations are r²SCAN+rVV10's harmonic ones, of the whole molecule and of the surface's light atoms that it engages. A small imaginary one counts as real, and any under 50 cm⁻¹ is raised to that. Every site is taken to cover 0.2 nm², to match the calculated one, to ignore its neighbours and to trap each molecule that strikes it while it's empty. Desorption follows from that by detailed balance. “At once” marks a constant over kT/h, about 10¹³ s⁻¹, where this theory fails and no spread is given. A reaction's rate is how fast an unreacted site is converted for good, if that were its only reaction. A layer's group that leaves as a molecule counts as lost only once it's in the gas. The rate includes the wait for a molecule, so it can't exceed the collisions, and methods that all reach that limit may still differ on the barrier. Tunnelling, other conformers and a weakly bound molecule's free gliding are left out, so the spread isn't the whole error. These are single steps on an ideal face, and not rates of growth.", "celsius": [150, 250, 350, 450], "gas_pressure_Pa": 10, "log10_collisions_with_a_site_per_second": [4.8, 4.7, 4.7, 4.7], "the_whole_molecule": {"vibrations": "calculated", "entropy_of_adsorption_J_per_mol_K_at_250_C_and_1_bar": -107, "desorption": {"log10_prefactor_per_second_at_250_C": 14.1, "arrhenius_activation_energy_eV_at_250_C": {"r²SCAN+rVV10": 0.46, "rev-vdW-DF2": 0.37, "optB88-vdW": 0.41}, "log10_rate_constant_per_second": {"r²SCAN+rVV10": [8.6, 9.7, 10.4, 10.8], "rev-vdW-DF2": [9.7, 10.6, 11.1, 11.5], "optB88-vdW": [9.1, 10.1, 10.7, 11.2], "spread": [1.1, 0.9, 0.7, 0.7]}}, "log10_share_of_sites_taken_if_it_did_not_react": {"r²SCAN+rVV10": [-3.8, -4.9, -5.7, -6.2], "rev-vdW-DF2": [-4.9, -5.8, -6.4, -6.8], "optB88-vdW": [-4.4, -5.4, -6.0, -6.5], "spread": [1.1, 0.9, 0.7, 0.6]}}, "reactions": [{"equation": "C₆H₁₇N₂Si* + H₂O → SiMe₂(NMe₂)₂ + OH*", "vibrations": "calculated", "over_its_transition_state_from_the_bound_molecule": {"log10_prefactor_per_second_at_250_C": 11.1, "arrhenius_activation_energy_eV_at_250_C": {"r²SCAN+rVV10": 1.61, "rev-vdW-DF2": 1.6, "optB88-vdW": 1.68}, "log10_rate_constant_per_second": {"r²SCAN+rVV10": [-8.1, -4.4, -2.0, -0.1], "rev-vdW-DF2": [-8.1, -4.4, -1.9, -0.1], "optB88-vdW": [-8.9, -5.1, -2.5, -0.6], "spread": [0.8, 0.7, 0.6, 0.5]}}, "log10_reverse_rate_constant_per_second": {"r²SCAN+rVV10": [3.8, 5.3, 6.4, 7.2], "rev-vdW-DF2": [3.6, 5.1, 6.2, 7.0], "optB88-vdW": [2.0, 3.8, 5.1, 6.1], "spread": [1.8, 1.5, 1.3, 1.1]}, "desorption_of_its_by_product": {"log10_prefactor_per_second_at_250_C": 21.3, "arrhenius_activation_energy_eV_at_250_C": {"r²SCAN+rVV10": 1.6, "rev-vdW-DF2": 1.14, "optB88-vdW": 1.29}, "log10_rate_constant_per_second": {"r²SCAN+rVV10": [2.1, 5.8, 8.3, 10.0], "rev-vdW-DF2": [7.7, 10.3, 12.0, "at once"], "optB88-vdW": [5.9, 8.9, 10.8, 12.2], "spread": [5.6, 4.5, 3.7, null]}}, "log10_chance_that_a_colliding_molecule_reacts_before_it_leaves": {"r²SCAN+rVV10": [-18.4, -14.2, -12.3, -11.0], "rev-vdW-DF2": [-17.8, -15.0, -13.0, -11.6], "optB88-vdW": [-18.0, -15.2, -13.2, -11.8], "spread": [0.6, 1.0, 0.9, 0.8]}, "log10_rate_per_site_per_second": {"r²SCAN+rVV10": [-13.6, -9.5, -7.6, -6.3], "rev-vdW-DF2": [-13.0, -10.2, -8.3, -6.9], "optB88-vdW": [-13.2, -10.5, -8.5, -7.1], "spread": [0.6, 1.0, 0.9, 0.8]}}]}, "notes_on_the_results": {"doubts": ["The layer is crowded, in that its weakest molecule gains 0.8 eV less than a lone one in r²SCAN+rVV10. Any one molecule's loss can relieve that, so a fast loss may only thin the layer."]}, "run_times": ["r²SCAN+rVV10 relaxation, with the learned potential PET-MAD choosing the steps, 6 runs (128 to 155 atoms): 339 to 1,015 s each on 16 vCPUs (Intel Xeon).", "r²SCAN+rVV10 single point, with a search for lower electronic states, 9 runs (128 to 155 atoms): 2,093 to 7,376 s each on 16 vCPUs (AMD EPYC, Intel Xeon).", "r²SCAN+rVV10 relaxation of a molecule in the DFT code, with the learned potential PET-MAD choosing the steps, 2 runs (3 to 27 atoms): 14 to 230 s each on 8 vCPUs (AMD EPYC, Intel Xeon).", "r²SCAN+rVV10 single point of a molecule in the DFT code, with a search for lower electronic states, 2 runs (3 to 27 atoms): 15 to 196 s each on 8 vCPUs (AMD EPYC, Intel Xeon).", "search for the step's paths with the learned potential PET-MAD and D3(BJ) (155 atoms): 2,840 s on 32 vCPUs (AMD EPYC).", "r²SCAN+rVV10 search for saddles and their ends in the DFT code, with the learned potential PET-MAD choosing the steps (155 atoms): 22,598 s on 16 vCPUs (Intel Xeon).", "anneals by molecular dynamics, and relaxations with a learned potential, and not DFT (128 atoms): 58 s on one shared H100.", "rev-vdW-DF2 single point of a molecule in the DFT code, with a search for lower electronic states, 2 runs (3 to 27 atoms): 12 to 74 s each on 8 vCPUs (AMD EPYC, Intel Xeon).", "optB88-vdW single point of a molecule in the DFT code, with a search for lower electronic states, 2 runs (3 to 27 atoms): 11 to 167 s each on 8 vCPUs (AMD EPYC, Intel Xeon).", "RPBE single point of a molecule in the DFT code, with a search for lower electronic states, 2 runs (3 to 27 atoms): 7 to 53 s each on 8 vCPUs (AMD EPYC, Intel Xeon).", "rev-vdW-DF2 single point, with a search for lower electronic states (152 atoms): 5,030 s on 16 vCPUs (Intel Xeon).", "optB88-vdW single point, with a search for lower electronic states (152 atoms): 4,448 s on 16 vCPUs (Intel Xeon).", "RPBE single point, with a search for lower electronic states (152 atoms): 3,027 s on 16 vCPUs (Intel Xeon).", "rev-vdW-DF2 single points on 4 structures in the DFT code, with a search for lower electronic states (155 atoms): 7,186 s on 16 vCPUs (Intel Xeon).", "optB88-vdW single points on 4 structures in the DFT code, with a search for lower electronic states (155 atoms): 5,635 s on 16 vCPUs (AMD EPYC).", "RPBE single points on 4 structures in the DFT code, with a search for lower electronic states (155 atoms): 8,055 s on 16 vCPUs (Intel Xeon).", "r²SCAN+rVV10 force constants by finite differences in the DFT code, 10 runs (128 to 155 atoms): 2,353 to 19,234 s each on 16 vCPUs (AMD EPYC, Intel Xeon).", "r²SCAN+rVV10 force constants by finite differences in the DFT code, 2 runs (3 to 27 atoms): 36 to 4,496 s each on 8 vCPUs (AMD EPYC, Intel Xeon)."]}